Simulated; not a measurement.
{"material": "amorphous Ge₂₉Sb₁₉Se₂₉Te₂₃", "family": "selector and phase-change alloys", "design": {"base": "Te", "second": "Ge", "second_percent": 29, "third": "Se", "third_percent": 29, "fourth": "Sb", "fourth_percent": 19}, "nominal_atomic_percent": {"Ge": 29.0, "Sb": 19.0, "Se": 29.0, "Te": 23.0}, "method": "One cell of this glass, which learned potentials quenched from the melt and DFT then relaxed. One cell's values scatter about the glass's. The melts were cooled under a load, which was chosen to bring six trial glasses near their measured densities. So fast a quench leaves more disorder than a real glass has, and the composition may really crystallise or unmix. VASP then calculated the cells in r²SCAN+rVV10 at one k-point, without spin. A cell counts as relaxed if no force is over 0.15 eV/Å. A learned potential proposes how the ions follow a strain or a field, and directions in which it slides are pinned. That can leave one cell's modulus a fifth too high. The moduli are Voigt's averages, an upper bound. Neighbours are counted within 0.4 Å of the sum of their covalent radii but not across four-membered rings, and their means are over the atoms. The mean bond length averages each kind of bond's median. The formation energy is from the elements' crystals and molecules, whose runs had their own cutoff and k-meshes, with no correction. The electrons' responses are plain r²SCAN's. The spectrum is of independent electrons on a finer mesh, with the empty bands raised by HSE06's shift. Tauc's line is fitted where α is 100,000 to 400,000 per cm. The index is at 1550 nm, from that spectrum alone. The index leaves out the defects' absorption, below the Tauc gap or under 0.25 eV in r²SCAN. A nearly gapless cell's index can be a fifth from the others'.", "check_against_measurements": {"summary": "Against measurements on chalcogenide films and glasses, this method's mean error, and its root-mean-square error in a change, were: density 3% low and 4% (32 cases, and 1 with no value); Young's modulus 14% low and 20% (32 cases); index 7% high and 11% (18 cases); dielectric constant κ 4% high and 24% (8 cases, and 2 with no value); Tauc gap 22% low and 29% (27 cases). Over amorphous materials of all sorts, they were 1% high and 2% for 50 bond lengths, and 1% high and 13% for 53 coordination numbers. Between like materials the Tauc gap did no better than predicting no change. There were too few cases to judge dielectric constant κ. No formation energy or thermal conductivity was compared.", "properties": {"density": {"bar": "met", "least_change_taken_as_resolved": "10%"}, "Young's modulus": {"bar": "missed, with an error in a change of 20%, against a bar of 13% and 44% for predicting no change", "least_change_taken_as_resolved": "22%"}, "refractive index": {"bar": "missed, with an error in a change of 11%, against a bar of 3.5% and 22% for predicting no change", "least_change_taken_as_resolved": "13%"}, "mean bond length": {"bar": "missed, with an error in a change of 2.7% among films, against a bar of 2% and 22% for predicting no change", "least_change_taken_as_resolved": "4%"}, "mean coordination number": {"bar": "missed, with an error in a change of 13% (15% among films), against a bar of 10% and 69% for predicting no change", "least_change_taken_as_resolved": "17%"}}, "failed": {"Tauc gap, between like materials": "an error in a change of 29%, against a bar of 9% and 24% for predicting no change"}}, "atoms_in_the_cell": {"Ge": 30, "Sb": 20, "Se": 30, "Te": 24}, "density_g_per_cm3": 5.363, "youngs_modulus_gpa": 28.694, "mean_coordination": 2.885, "mean_bond_length_angstrom": 2.668, "formation_energy_ev_per_atom": -0.054, "static_dielectric_constant": 29.633, "refractive_index": 4.266, "tauc_gap_ev": 0.671, "bulk_modulus_gpa": 20.993, "shear_modulus_gpa": 11.277, "electronic_dielectric_constant": 14.767, "hse06_gap_between_levels_at_gamma_ev": 0.909, "failures": [], "structure_from_the_learned_potential": {"cubic_cell_side_angstrom": 14.564, "positions_angstrom": {"Ge": [[10.924, 0.222, 12.609], [4.938, 3.529, 11.078], [2.714, 13.337, 0.345], [4.538, 12.252, 12.045], [4.111, 3.293, 1.278], [1.012, 6.89, 13.703], [5.597, 7.981, 4.585], [1.622, 10.063, 1.057], [4.347, 13.215, 4.051], [8.312, 5.399, 12.106], [11.607, 8.147, 5.685], [13.176, 7.093, 12.708], [9.262, 12.528, 9.553], [6.085, 7.966, 8.044], [12.5, 11.018, 9.258], [12.514, 4.26, 5.114], [6.413, 4.626, 6.217], [4.604, 1.258, 12.425], [1.783, 7.265, 8.951], [12.093, 9.106, 10.924], [5.502, 5.96, 9.772], [12.476, 7.415, 8.96], [3.719, 11.448, 8.308], [7.14, 11.435, 8.837], [8.659, 9.464, 2.719], [13.972, 3.687, 8.31], [8.535, 12.241, 4.99], [7.486, 2.855, 14.428], [9.48, 8.114, 13.626], [7.728, 1.262, 3.569]], "Sb": [[4.387, 7.772, 2.13], [0.47, 12.979, 3.865], [9.453, 8.452, 10.948], [0.408, 5.501, 1.351], [11.088, 5.994, 2.191], [0.156, 10.646, 7.793], [0.862, 9.042, 4.354], [12.043, 0.781, 9.092], [11.524, 2.126, 1.582], [12.113, 11.203, 12.991], [3.797, 3.331, 4.389], [2.578, 5.009, 12.486], [9.784, 12.992, 1.266], [13.546, 0.532, 5.277], [3.189, 10.354, 3.17], [3.951, 4.521, 7.22], [1.448, 1.524, 6.387], [7.362, 0.965, 7.576], [1.892, 12.274, 11.522], [13.845, 2.856, 12.438]], "Se": [[10.947, 6.44, 7.373], [11.483, 2.345, 11.196], [12.681, 4.771, 13.793], [5.765, 12.66, 7.368], [9.32, 1.03, 14.509], [6.77, 10.032, 4.075], [11.762, 3.049, 7.676], [2.569, 13.417, 9.366], [12.91, 6.608, 4.068], [8.0, 9.495, 7.821], [6.114, 4.409, 3.834], [0.55, 4.312, 6.365], [2.383, 0.235, 12.958], [3.504, 7.03, 10.757], [13.686, 11.002, 5.051], [5.929, 14.089, 11.42], [14.364, 8.853, 1.984], [5.461, 1.366, 0.165], [9.142, 7.238, 3.406], [10.34, 11.077, 3.358], [13.881, 8.211, 7.131], [10.152, 5.873, 10.748], [2.638, 8.667, 13.967], [0.656, 12.072, 0.169], [6.611, 6.985, 11.69], [9.194, 0.338, 9.699], [7.274, 6.886, 6.116], [11.433, 14.346, 2.745], [8.736, 5.927, 14.406], [10.785, 11.948, 7.816]], "Te": [[0.526, 1.485, 9.208], [14.224, 5.629, 10.104], [4.457, 2.213, 8.746], [7.891, 9.838, 0.259], [7.31, 13.236, 2.699], [13.19, 12.969, 10.916], [5.53, 10.307, 10.583], [13.273, 0.604, 14.073], [0.904, 9.449, 10.424], [1.585, 3.121, 0.231], [9.985, 3.771, 3.641], [5.457, 1.016, 5.132], [9.428, 11.595, 12.012], [3.997, 8.803, 6.504], [9.399, 0.338, 5.584], [8.388, 3.624, 7.542], [13.939, 2.563, 3.326], [4.87, 5.281, 14.197], [4.813, 11.82, 0.073], [7.604, 2.926, 11.652], [2.764, 0.247, 2.483], [2.464, 6.127, 3.331], [11.803, 8.538, 0.178], [2.392, 13.124, 5.97]]}}, "structure_relaxed_by_dft": {"cubic_cell_side_angstrom": 14.597, "positions_angstrom": {"Ge": [[11.162, 0.079, 12.8], [5.046, 3.408, 11.24], [2.54, 13.197, 0.359], [4.676, 12.273, 12.137], [4.129, 3.929, 2.189], [1.021, 6.775, 13.711], [5.541, 7.951, 4.39], [1.307, 10.013, 0.892], [4.451, 13.453, 3.692], [8.383, 5.41, 12.151], [11.663, 8.253, 5.801], [13.221, 7.124, 12.758], [9.166, 12.548, 9.446], [6.039, 7.886, 7.953], [12.483, 11.131, 9.326], [12.584, 4.281, 5.286], [6.162, 4.503, 5.839], [4.737, 1.198, 12.593], [1.864, 7.266, 8.968], [12.07, 9.192, 10.928], [5.53, 5.906, 9.78], [12.625, 7.527, 9.046], [3.72, 11.257, 8.363], [7.099, 11.416, 8.663], [8.636, 9.564, 2.684], [14.013, 3.783, 8.391], [8.448, 12.377, 4.885], [7.422, 2.876, 0.04], [9.531, 8.182, 13.612], [7.68, 1.435, 3.54]], "Sb": [[4.328, 8.028, 1.77], [0.406, 13.146, 3.659], [9.445, 8.511, 10.905], [0.331, 5.515, 1.393], [11.13, 6.107, 2.263], [0.111, 10.77, 7.86], [0.921, 9.22, 4.367], [12.18, 0.873, 9.28], [11.648, 2.145, 1.593], [12.252, 11.13, 13.157], [2.922, 2.788, 5.04], [2.793, 4.903, 12.752], [9.917, 13.159, 1.194], [13.817, 0.523, 5.454], [3.037, 10.564, 2.843], [3.887, 4.297, 7.332], [1.808, 0.742, 6.79], [7.463, 0.88, 7.506], [2.025, 12.408, 11.577], [14.026, 2.979, 12.674]], "Se": [[10.983, 6.619, 7.569], [11.502, 2.204, 11.442], [12.614, 4.897, 13.877], [5.643, 12.491, 7.167], [9.506, 1.099, 0.032], [6.732, 10.063, 4.043], [11.764, 3.195, 7.964], [2.698, 13.341, 9.319], [12.909, 6.617, 4.198], [7.981, 9.398, 7.752], [6.304, 4.507, 3.415], [0.364, 4.669, 6.443], [2.469, 0.24, 12.92], [3.547, 7.004, 10.767], [13.713, 11.07, 4.937], [6.055, 14.108, 11.488], [14.364, 8.644, 2.085], [5.554, 1.332, 0.258], [9.171, 7.38, 3.451], [10.274, 11.211, 3.365], [13.957, 8.324, 7.155], [10.144, 5.87, 10.711], [2.585, 8.596, 13.988], [0.093, 11.683, 14.345], [6.613, 6.922, 11.746], [9.157, 0.349, 9.604], [7.121, 6.76, 5.991], [11.592, 14.409, 2.77], [8.87, 5.996, 14.434], [10.802, 11.947, 7.801]], "Te": [[0.45, 1.698, 9.537], [14.305, 5.708, 10.203], [4.586, 2.082, 8.924], [7.908, 9.87, 0.188], [7.363, 13.434, 2.536], [13.301, 13.0, 10.996], [5.538, 10.346, 10.527], [13.528, 0.619, 14.153], [1.002, 9.504, 10.362], [1.589, 3.183, 0.259], [9.99, 3.798, 3.438], [5.321, 1.084, 5.15], [9.332, 11.615, 11.831], [3.944, 8.697, 6.389], [9.473, 0.361, 5.451], [8.22, 3.613, 7.19], [14.031, 2.596, 3.521], [5.031, 5.361, 14.533], [4.935, 11.829, 0.094], [7.69, 2.916, 11.843], [2.68, 0.401, 2.393], [2.609, 6.178, 3.095], [11.85, 8.646, 0.156], [2.521, 12.754, 5.551]]}}, "run_times": ["melt and quench on a learned NEP in LAMMPS, and an anneal on PET-MAD-S 1.6, 6 runs (96 to 104 atoms): 826 to 1,225 s each on 4 vCPUs (AMD EPYC).", "r²SCAN+rVV10 relaxation in VASP, 6 runs (96 to 104 atoms): 525 to 1,118 s each on 16 vCPUs (AMD EPYC, Intel Xeon).", "r²SCAN response to a field in VASP, 3 runs (96 to 104 atoms): 1,480 to 2,578 s each on 16 vCPUs (AMD EPYC).", "r²SCAN+rVV10 force constants in VASP, 3 runs (96 to 104 atoms): 524 to 626 s each on 16 vCPUs (AMD EPYC, Intel Xeon).", "r²SCAN+rVV10 elastic constants in VASP, 6 runs (96 to 104 atoms): 672 to 1,793 s each on 16 vCPUs (AMD EPYC, Intel Xeon).", "HSE06 levels in VASP, 4 runs (96 to 104 atoms): 167 to 242 s each on 16 vCPUs (AMD EPYC, Intel Xeon).", "r²SCAN optical spectrum in VASP, 4 runs (96 to 104 atoms): 423 to 931 s each on 16 vCPUs (AMD EPYC, Intel Xeon).", "r²SCAN response to a field in VASP, with no result: 87 s on 16 vCPUs (AMD EPYC)."]}